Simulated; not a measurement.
{"formula": "CeCrF5", "space_group": "C2/c", "property": "magnetic ground state among collinear orders", "method": {"name": "r²SCAN+U (U = 1 eV on Ce and 1 eV on Cr)", "program": "dft", "known_error": "On oxides and halides with a U in our tests, it told rightly whether a magnet has a net moment or is an antiferromagnet in 158 of 184, missed measured ordered moments by 0.3 μB on average, and gave an order to 10 of 11 that really have none."}, "notes": ["The moments are spins alone, and a site's is that within a sphere whose radius is about 0.4 of its atom's shortest bond.", "The electrons with a U may settle in several states, and this is the lowest that a search found in this cell. The moment on Ce is the spin alone, without the orbital moment, which opposes the spin and is usually larger.", "In our tests on five chlorides and bromides, the gap in r²SCAN with a U was up to 1.5 eV too narrow. We have tested no fluoride, whose gap may be several eV too narrow."], "caution": "Some of these results are doubtful; see the notes after them.", "values": {"magnetic_order": "ferromagnetic", "kind_of_order_is_decided_in_this_method": false, "net_moment_μB_per_formula_unit": 5.0, "magnetisation_T": 0.49, "site_moments_μB": {"Ce": 0.95, "Cr": 3.1}, "list_of_orders": [{"order": "parallel spins", "energy_meV_per_magnetic_atom": 0}, {"order": "spins opposed in none of the Cr–Cr pairs at 3.81 Å, half at 5.88 Å and none of the Ce–Ce pairs at 3.90 Å", "energy_meV_per_magnetic_atom": 0.3}, {"order": "spins opposed in all of the Cr–Cr pairs at 3.81 Å, all at 5.88 Å and all of the Ce–Ce pairs at 3.90 Å", "energy_meV_per_magnetic_atom": 0.4}, {"order": "Ce opposed to Cr", "energy_meV_per_magnetic_atom": 2.8}]}, "structure": {"cell": {"a": 9.184, "b": 7.348, "c": 7.625, "beta": 113.32}, "sites": [["Ce", "4e", 0, 0.4429, 0.25], ["Cr", "4a", 0, 0, 0], ["F", "4e", 0, 0.1046, 0.25], ["F", "8f", 0.0128, 0.3217, 0.9643], ["F", "8f", 0.2295, 0.0364, 0.6214]], "relaxed_in": "r²SCAN+U (U = 1 eV on Ce and 1 eV on Cr)", "starting_structure": "a calculated one from the Alexandria database"}, "ground_state": {"method": "r²SCAN+U", "program": "dft", "energy_above_hull_meV_per_atom": 90}, "notes_on_the_results": {"notes": ["By their coarse meshes of k-points, the list's energies can be several meV off.", "The lowest calculated mixture of competing phases rests on the fitted energy of Cr, with which that metal's compounds are usually off by 0.1 eV for each of its atoms, and seldom by over 0.3. Alloys and other metal-rich compounds of Cr are left out in r²SCAN+U, and one of them might lower the mixture.", "The magnetic order is undecided, since the lowest states are too close to rank with confidence. One of them has opposed spins and no net moment, and the values are for another.", "This is the lowest state found from nine collinear starts. The list's distances and energies, per Ce or Cr atom, are from rougher runs with fewer k-points, on the structure relaxed from parallel spins. An order that turns over less often, as with two layers up and two down, or unevenly, as with one spin in four, lies closer to parallel spins, at +0.3 meV per Ce or Cr atom with the full k-points, but isn't counted as the best other state. In the rougher runs, an opposed order at +0.4 meV per Ce or Cr atom has a gap in r²SCAN+U that is 0.16 eV wider than parallel spins'. The list leaves out further states, from +0.4 up."]}}